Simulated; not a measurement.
{"formula": "Ca2In3PaTe6", "space_group": "C2/m", "property": "relaxed structure and formation energy", "method": {"name": "r²SCAN+rVV10", "program": "dft", "known_error": "On compounds of Pa to Cm in our tests, with or without rVV10, it missed over 50 measured formation enthalpies by 0.07 to 0.08 eV per atom and 147 volumes by 2.2% on average. Its competing phases and elements may have used any of our builds. Put on one zero, their energies agreed within 0.13 meV per atom in nine of ten, but about one magnetic run in fifty ended in another state."}, "notes": ["A learned potential took the relaxation's first steps, and DFT finished it. No distortion of lower symmetry was looked for, except any that an order of spins or orbitals brings, so the crystal may be unstable against one.", "The values with spin–orbit coupling rest on a further run, with no atom moved. All the others leave it out. With Pa to Cm we haven't tested the coupling's effect on the formation energy against measurement, and it can differ much between functionals and between programs.", "The hull is built from a list of measured and predicted phases of these elements, in the same method. Most of those were relaxed by a learned potential and then loosely by DFT, which in a few left the potential's cell as it was.", "In our tests the cohesive energies of Th to Cm missed by up to 1 eV per atom.", "A label such as In1 counts that element's sites, in the structure's order.", "Our list of phases has no other structure of this formula, so none was compared.", "Few compounds of Pa have been made, so a missing competing phase is likelier than usual.", "Protactinium has no stable isotope, so this crystal is radioactive."], "caution": "Some of these results are doubtful; see the notes after them.", "structure": {"cell": {"a": 7.686, "b": 13.259, "c": 8.357, "beta": 107.58}, "sites": [["Ca", "4g", 0, 0.1658, 0], ["In", "2c", 0, 0, 0.5], ["In", "4h", 0, 0.331, 0.5], ["Pa", "2b", 0, 0.5, 0], ["Te", "4i", 0.2613, 0, 0.2308], ["Te", "8j", 0.2325, 0.342, 0.2231]], "relaxed_in": "r²SCAN+rVV10", "before_relaxation": {"source": "a calculated one from the Alexandria database", "space_group": "C2/m", "cell": {"a": 7.768, "b": 13.414, "c": 8.457, "beta": 107.6}, "sites": [["Ca", "4g", 0, 0.166, 0], ["In", "2c", 0, 0, 0.5], ["In", "4h", 0, 0.3313, 0.5], ["Pa", "2b", 0, 0.5, 0], ["Te", "4i", 0.2614, 0, 0.227], ["Te", "8j", 0.231, 0.3426, 0.2206]]}}, "values": {"formation_energy_eV_per_atom": -0.991, "energy_above_hull_meV_per_atom": 59, "cohesive_energy_eV_per_atom": 3.85, "band_gap_eV": 0.49, "gap_is_direct": false, "least_direct_gap_eV": 0.56, "density_g_per_cm3": 5.81, "volume_Å3_per_atom": 33.83, "magnetic_order": "none", "formation_energy_with_spin_orbit_eV_per_atom": -0.993, "band_gap_with_spin_orbit_eV": 0.4, "least_direct_gap_with_spin_orbit_eV": 0.4, "dimensions_of_bonding": 3, "is_polar": false, "nearest_neighbours_Å": {"Pa–Te": 3.01, "Ca–Te": 3.17, "In–Te": 3.31}, "neighbours": {"Ca": "6 Te (2 at 3.17, 2 at 3.18 and 2 at 3.20 Å) [CaTe₆ octahedron, angles 85 to 93°]", "In1": "6 Te (4 at 3.33 and 2 at 3.44 Å) [InTe₆ octahedron, angles 78 to 102°]", "In2": "6 Te (2 at 3.31, 2 at 3.33 and 2 at 3.46 Å) [InTe₆ octahedron, angles 79 to 99°]", "Pa": "6 Te (4 at 3.01 and 2 at 3.04 Å) [PaTe₆ octahedron]", "Te1": "1 Pa at 3.04 Å, 2 Ca at 3.20 Å and 3 In (2 at 3.31 and 1 at 3.44 Å)", "Te2": "1 Pa at 3.01 Å, 2 Ca at 3.17 and 3.18 Å and 3 In (2 at 3.33 and 1 at 3.46 Å)"}, "lowest_mixture_of_other_formulas": [{"formula": "In4Te3", "space_group": "Pnnm", "share_of_atoms": 0.389, "formation_energy_eV_per_atom": -0.377, "structure_is_from": "the Materials Project"}, {"formula": "CaTe", "space_group": "Fm-3m", "share_of_atoms": 0.333, "formation_energy_eV_per_atom": -1.927, "structure_is_from": "the Materials Project"}, {"formula": "PaTe2", "space_group": "Immm", "share_of_atoms": 0.25, "formation_energy_eV_per_atom": -1.044, "structure_is_by_analogy": true}, {"formula": "In", "share_of_atoms": 0.028}], "energy_above_that_mixture_meV_per_atom": 59}, "notes_on_the_results": {"notes": ["With a gap as narrow as this crystal's, r²SCAN+rVV10 can put the wrong valley lowest, as it does in Ge.", "Through its 6 Te, Ca shares edges with 3 Ca, 6 In and 3 Pa, and corners with 6 In. Through its 6 Te, each In shares edges with 4 Ca, 6 In and 2 Pa, and corners with 4 Ca and 2 Pa. Through its 6 Te, Pa shares edges with 6 Ca and 6 In, and corners with 6 In.", "The formation energy is relative to fcc Ca, fcc In, tetragonal Pa and trigonal Te.", "No moments survive from a start with parallel spins.", "The band gap is indirect, from the zone-boundary point k = (0, 0, 0.5) to the zone-boundary point k = (0, 1, 0.5). The least direct gap lies at the zone-boundary point k = (0, 0, 0.5). Here k is in the reciprocal axes of the conventional cell.", "Spin–orbit coupling changes the gap by at most a third, and on average narrows the direct gaps by under a third of the least one, so the bands are taken not to be inverted by it.", "In r²SCAN+rVV10, a gap as narrow as this crystal's is often half the real one, or less."]}, "run_times": {"relaxation_and_ground_state": ["The learned potential PET-MAD, first guess at the structure, which DFT may not use (12 atoms): 12 s on 4 vCPUs (Intel Xeon).", "r²SCAN+rVV10 single point, 2 runs (12 atoms): 11 s (30 k-points) and 15 s (3×3×3 k-mesh, spin-polarised) on 4 vCPUs (Intel Xeon).", "r²SCAN+rVV10 single point (12 atoms, 128 k-points): 10 s on 16 vCPUs (Intel Xeon).", "r²SCAN+rVV10 relaxation, 2 runs (12 atoms): 7 s (100 k-points, 2 steps) and 14 s (48 k-points, 6 steps) on 16 vCPUs.", "r²SCAN+rVV10 single point with band energies, 2 runs (12 atoms, 63 k-points): 10 s (bands at 20 k-points) and 26 s (bands at 119 k-points) on 16 vCPUs (Intel Xeon).", "r²SCAN+rVV10+SOC single point with band energies, 2 runs (12 atoms, 30 k-points): 24 s (bands at 11 k-points) and 28 s (with a search for the band edges over many further k-points) on 16 vCPUs (Intel Xeon).", "Together these used 34 vCPU-minutes."]}}